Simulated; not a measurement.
{"material": "amorphous C₇₃H₁₄Si₁₃ at 2.051 g/cm³", "family": "covalent amorphous films", "design": {"base": "C", "second": "Si", "second_percent": 13, "third": "H", "third_percent": 14, "fourth": null, "fourth_percent": 0, "packing": 72}, "nominal_atomic_percent": {"C": 73.0, "H": 14.0, "Si": 13.0}, "method": "One cell of this glass, which learned potentials quenched from the melt and DFT then relaxed. One cell's values scatter about the glass's. Springs hindered gas molecules from forming while it was hot, and where there is Si they also hinder any O from bonding to C or H. The density is an input. So fast a quench leaves far more dangling bonds than a real film has, and the composition may really crystallise or unmix. VASP then calculated the cells in r²SCAN+rVV10 at one k-point, without spin. A cell counts as relaxed if no force is over 0.15 eV/Å. A learned potential proposes how the ions follow a strain or a field, and directions in which it slides are pinned. That can leave one cell's modulus a fifth too high. The moduli are Voigt's averages, an upper bound. Neighbours are counted within 0.4 Å of the sum of their covalent radii but not across four-membered rings, and their means are over the atoms other than hydrogen. The mean bond length averages each kind of bond's median, and leaves out bonds to hydrogen. The formation energy is from the elements' crystals and molecules, whose runs had their own cutoff and k-meshes, with no correction. The electrons' responses are plain r²SCAN's. The spectrum is of independent electrons on a finer mesh, with the empty bands raised by HSE06's shift. The index is at 633 nm, from ε∞ in a finite field, with that spectrum's dispersion. A defect's absorption can pull a cell's index below √ε∞.", "check_against_measurements": {"summary": "Against measurements on deposited films, at their measured densities, this method's mean error, and its root-mean-square error in a change, were: Young's modulus 15% high and 31% (9 cases, and 4 with no value); index 31% high and 76% (10 cases, and 7 with no value); dielectric constant κ 4% low and 23% (13 cases, and 1 with no value). Over amorphous materials of all sorts, they were 1% high and 2% for 50 bond lengths, and 1% high and 13% for 53 coordination numbers. The index did no better than predicting no change. No formation energy or thermal conductivity was compared.", "properties": {"Young's modulus": {"bar": "missed, with an error in a change of 31%, against a bar of 22% and 143% for predicting no change", "least_change_taken_as_resolved": "37%"}, "dielectric constant κ": {"bar": "missed, with an error in a change of 23%, against a bar of 15% and 40% for predicting no change", "least_change_taken_as_resolved": "27%"}, "mean bond length": {"bar": "missed, with an error in a change of 2.7% among films, against a bar of 2% and 22% for predicting no change", "least_change_taken_as_resolved": "4%"}, "mean coordination number": {"bar": "missed, with an error in a change of 13% (15% among films), against a bar of 10% and 69% for predicting no change", "least_change_taken_as_resolved": "17%"}}, "failed": {"refractive index": "an error in a change of 76%, against a bar of 3.5% and 18% for predicting no change"}}, "atoms_in_the_cell": {"C": 83, "H": 16, "Si": 15}, "density_g_per_cm3": 2.051, "youngs_modulus_gpa": 177.124, "mean_coordination": 3.327, "mean_bond_length_angstrom": 1.616, "formation_energy_ev_per_atom": 0.349, "pressure_gpa": -0.922, "bulk_modulus_gpa": 115.455, "shear_modulus_gpa": 71.174, "hse06_gap_between_levels_at_gamma_ev": 0.927, "failures": ["It gave no response to a field. The electrons didn't reach self-consistency."], "structure_from_the_learned_potential": {"cubic_cell_side_angstrom": 10.511, "positions_angstrom": {"C": [[4.593, 7.773, 7.026], [9.67, 1.807, 9.982], [0.455, 2.466, 5.1], [10.3, 9.57, 4.703], [3.906, 1.468, 0.129], [1.91, 7.289, 6.473], [0.711, 4.344, 3.551], [2.785, 8.721, 10.073], [8.212, 8.821, 6.022], [4.914, 2.287, 10.069], [0.762, 9.694, 6.933], [4.075, 7.0, 0.548], [6.671, 8.58, 5.972], [8.4, 5.754, 8.586], [5.134, 5.748, 3.934], [5.301, 6.766, 4.955], [0.432, 8.944, 5.838], [3.606, 8.03, 7.945], [1.789, 6.074, 2.11], [4.037, 9.685, 2.866], [10.354, 2.845, 7.436], [9.725, 3.688, 8.391], [0.156, 3.338, 6.158], [5.435, 3.944, 6.592], [8.717, 7.552, 6.818], [0.307, 7.182, 0.484], [7.614, 3.559, 1.025], [4.778, 7.403, 9.93], [4.581, 3.001, 8.858], [0.798, 6.691, 4.497], [2.899, 6.9, 5.565], [6.017, 6.867, 9.477], [2.311, 6.625, 4.311], [5.752, 4.527, 4.082], [0.564, 7.451, 5.818], [0.149, 4.718, 5.905], [0.176, 1.501, 7.73], [4.032, 8.493, 9.273], [3.09, 3.269, 8.765], [7.774, 5.214, 9.741], [1.43, 9.056, 8.093], [5.267, 9.521, 3.424], [3.85, 0.157, 5.64], [6.659, 7.339, 8.277], [5.778, 3.668, 5.267], [0.645, 1.078, 5.386], [5.422, 3.015, 7.68], [0.59, 0.616, 6.708], [8.968, 9.308, 4.547], [4.711, 6.082, 1.458], [6.591, 5.839, 10.27], [5.806, 2.261, 4.719], [0.109, 1.141, 9.077], [2.249, 7.953, 7.613], [9.268, 3.227, 9.648], [5.965, 8.296, 7.37], [3.009, 1.448, 3.17], [5.956, 5.436, 0.996], [9.641, 7.767, 0.726], [6.034, 1.371, 2.172], [0.601, 2.961, 3.778], [6.55, 1.139, 5.524], [8.3, 4.028, 10.325], [0.917, 5.055, 2.259], [0.516, 5.213, 4.645], [4.253, 7.144, 5.835], [7.922, 6.914, 7.89], [6.091, 2.403, 3.233], [1.113, 0.324, 9.803], [1.678, 9.509, 9.366], [10.052, 5.547, 6.872], [1.553, 7.331, 1.291], [2.788, 7.754, 0.544], [9.418, 5.004, 7.981], [6.487, 7.395, 5.081], [6.079, 3.745, 2.919], [2.866, 6.266, 3.108], [8.385, 9.866, 3.211], [4.238, 6.006, 2.798], [9.887, 6.903, 6.541], [2.552, 4.308, 9.737], [6.518, 4.314, 1.655], [0.795, 0.137, 4.21]], "H": [[2.814, 3.514, 7.737], [0.25, 7.129, 3.663], [2.825, 5.314, 9.413], [8.256, 3.053, 1.754], [2.952, 4.155, 0.227], [0.144, 4.901, 1.511], [7.61, 1.115, 5.253], [7.317, 7.109, 4.448], [0.355, 6.42, 10.218], [8.818, 7.396, 0.125], [1.464, 4.264, 9.805], [3.147, 2.923, 5.531], [5.137, 4.963, 6.831], [8.751, 0.4, 3.198], [8.426, 9.704, 6.637], [1.351, 8.1, 2.059]], "Si": [[3.872, 1.901, 4.771], [2.691, 1.434, 9.286], [6.686, 10.131, 2.414], [2.735, 10.273, 4.147], [4.165, 0.83, 1.84], [7.129, 9.685, 0.049], [1.15, 1.481, 2.819], [6.503, 2.058, 0.488], [3.91, 0.465, 7.46], [9.181, 9.425, 1.45], [5.466, 9.69, 8.68], [6.371, 1.426, 7.454], [0.093, 0.745, 0.849], [5.612, 10.006, 5.192], [7.862, 1.044, 9.435]]}}, "structure_relaxed_by_dft": {"cubic_cell_side_angstrom": 10.511, "positions_angstrom": {"C": [[4.598, 7.757, 7.043], [9.68, 1.831, 10.017], [0.418, 2.472, 5.094], [10.278, 9.568, 4.71], [3.897, 1.439, 0.124], [1.915, 7.275, 6.492], [0.696, 4.364, 3.554], [2.805, 8.764, 10.073], [8.2, 8.828, 6.014], [4.907, 2.236, 10.085], [0.759, 9.696, 6.938], [4.093, 7.036, 0.527], [6.66, 8.566, 5.958], [8.418, 5.787, 8.596], [5.13, 5.732, 3.938], [5.306, 6.744, 4.966], [0.426, 8.95, 5.846], [3.618, 8.025, 7.971], [1.805, 6.093, 2.113], [3.999, 9.662, 2.866], [10.319, 2.86, 7.441], [9.732, 3.707, 8.41], [0.13, 3.349, 6.16], [5.504, 3.882, 6.621], [8.715, 7.563, 6.8], [0.339, 7.143, 0.456], [7.594, 3.562, 1.015], [4.795, 7.444, 9.926], [4.603, 2.931, 8.825], [0.814, 6.7, 4.49], [2.904, 6.883, 5.587], [6.035, 6.895, 9.464], [2.326, 6.632, 4.319], [5.735, 4.518, 4.092], [0.577, 7.462, 5.816], [0.139, 4.728, 5.907], [0.148, 1.507, 7.732], [4.068, 8.553, 9.274], [3.128, 3.303, 8.754], [7.781, 5.24, 9.745], [1.452, 9.073, 8.087], [5.233, 9.525, 3.435], [3.774, 0.176, 5.622], [6.663, 7.359, 8.264], [5.779, 3.645, 5.291], [0.616, 1.078, 5.389], [5.451, 2.89, 7.697], [0.57, 0.622, 6.703], [8.946, 9.314, 4.563], [4.73, 6.128, 1.464], [6.603, 5.865, 10.26], [5.747, 2.238, 4.724], [0.108, 1.155, 9.068], [2.256, 7.941, 7.638], [9.288, 3.256, 9.687], [5.969, 8.306, 7.351], [2.979, 1.473, 3.147], [5.966, 5.463, 1.008], [9.668, 7.692, 0.761], [6.013, 1.357, 2.176], [0.561, 2.967, 3.78], [6.504, 1.111, 5.534], [8.315, 4.052, 10.344], [0.925, 5.07, 2.267], [0.505, 5.226, 4.641], [4.259, 7.125, 5.855], [7.924, 6.927, 7.876], [6.052, 2.396, 3.227], [1.105, 0.323, 9.815], [1.686, 9.531, 9.376], [10.059, 5.562, 6.875], [1.581, 7.326, 1.256], [2.806, 7.772, 0.518], [9.442, 5.031, 8.0], [6.497, 7.37, 5.075], [6.051, 3.737, 2.92], [2.879, 6.317, 3.108], [8.365, 9.86, 3.221], [4.262, 6.06, 2.786], [9.889, 6.918, 6.529], [2.621, 4.389, 9.692], [6.507, 4.34, 1.657], [0.756, 0.12, 4.202]], "H": [[2.833, 3.504, 7.718], [0.278, 7.139, 3.646], [2.963, 5.373, 9.352], [8.243, 3.079, 1.759], [2.977, 4.241, 0.203], [0.159, 4.913, 1.505], [7.552, 1.072, 5.205], [7.328, 7.082, 4.434], [0.379, 6.365, 10.199], [8.82, 7.287, 0.215], [1.527, 4.401, 9.71], [3.09, 2.948, 5.543], [5.345, 4.913, 6.939], [8.707, 0.405, 3.208], [8.392, 9.713, 6.643], [1.354, 8.106, 2.014]], "Si": [[3.814, 1.917, 4.769], [2.644, 1.47, 9.272], [6.658, 10.113, 2.387], [2.699, 10.293, 4.106], [4.145, 0.811, 1.858], [7.183, 9.566, 0.104], [1.129, 1.497, 2.828], [6.523, 2.018, 0.481], [3.62, 0.25, 7.44], [9.156, 9.366, 1.453], [5.445, 9.816, 8.521], [6.518, 1.348, 7.544], [0.076, 0.711, 0.868], [5.559, 9.983, 5.21], [7.948, 0.944, 9.491]]}}, "run_times": ["melt and quenches on learned NEPs in LAMMPS, and an anneal on PET-MAD-S 1.6, 6 runs (112 to 115 atoms): 4,520 to 7,165 s each on 4 vCPUs (AMD EPYC).", "r²SCAN+rVV10 relaxation in VASP, 5 runs (114 to 115 atoms): 371 to 737 s each on 16 vCPUs (AMD EPYC, Intel Xeon).", "a step, with no result, 3 runs: 80 to 4,694 s each on 16 vCPUs (AMD EPYC, Intel Xeon).", "r²SCAN+rVV10 elastic constants in VASP, 5 runs (114 to 115 atoms): 638 to 1,187 s each on 16 vCPUs (AMD EPYC, Intel Xeon).", "HSE06 levels in VASP, 3 runs (114 atoms): 92 to 148 s each on 16 vCPUs (AMD EPYC).", "r²SCAN optical spectrum in VASP, 3 runs (114 atoms): 269 to 451 s each on 16 vCPUs (AMD EPYC, Intel Xeon)."]}